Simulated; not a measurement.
{"formula": "LaCoGa", "space_group": "Pnma", "property": "Bader charges", "method": {"name": "r²SCAN, with Bader's analysis of the density", "program": "our DFT code", "known_error": "In our tests on over 100 crystals, our DFT code's and VASP's mean charges of an element differed by 0.01 e in the median, and by about 0.3 e at most, in perchlorates, where our DFT code's match a calculation with all the electrons."}, "notes": ["A Bader charge is not an oxidation state: in a salt it's usually smaller, and in an alloy it also counts how the atoms share the space.", "Our own script averages the atoms' charges, and gives any maximum of the density on a bond between two like atoms of a non-metal or metalloid to those atoms.", "Electrons between the atoms, as in an electride, count as an atom's unless the density has a maximum there.", "The remaining notes are on the crystal's structure and ground state.", "r²SCAN puts the magnetic metals Cr, Fe and Co too low in energy beside many of their compounds, so one that has been made can seem unstable, most of all where that element is among its competing phases.", "A non-collinear magnetic order, of which none was calculated, may be lower.", "r²SCAN can give a metal moments that are too large, or that the real one lacks, and can choose the wrong order."], "caution": "The crystal's structure or ground state is in some doubt; see the notes after the results.", "values": {"mean_charges_e": {"La": 1.19, "Co": -0.6, "Ga": -0.59}, "mean_basin_volumes_Å3": {"La": 22.4, "Co": 17.4, "Ga": 20.4}}, "structure": {"cell": {"a": 7.674, "b": 4.635, "c": 6.771}, "sites": [["La", "4c", 0.0384, 0.25, 0.181], ["Co", "4c", 0.3615, 0.25, 0.9326], ["Ga", "4c", 0.1826, 0.25, 0.6178]], "relaxed_in": "r²SCAN", "starting_structure": "a calculated one from the Alexandria database"}, "ground_state": {"method": "r²SCAN", "program": "our DFT code", "energy_above_hull_meV_per_atom": 89, "magnetic_order": "antiferromagnetic"}, "notes_on_the_results": {"notes": ["The remaining notes are on the crystal's structure and ground state.", "Another structure of this formula, one built by analogy with a form of CeCoGa, in space group C2/m, lies 32 meV per atom below the crystal.", "In its magnetic order, a distortion shifts atoms by up to 0.01 Å, which is averaged out in the structure that is given."]}, "run_times": {"this_property": ["Our DFT code, r²SCAN single point with Bader charges (24 atoms, 192 k-points, spin-polarised): 2.4 min on 16 vCPUs (Intel Xeon)."]}}